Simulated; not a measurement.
{"formula": "K3Cr2P3S12", "space_group": "P2_1/c", "property": "electric field gradients and quadrupole couplings", "method": {"name": "r²SCAN+rVV10", "program": "dft", "known_error": "In our tests on 74 crystals, none a known magnet or with a U, 83 quadrupole couplings lay typically 10% from the measured ones, but small ones can be far off, and in four salts with nearly degenerate d orbitals Fe's Mössbauer splittings were mostly 1.6 to 3 times too large."}, "notes": ["The gradients are for atoms at rest. Vzz is the tensor's principal value of largest size. A coupling is the size of eQVzz/h, for the isotope's tabulated quadrupole moment Q (Stone, IAEA, INDC(NDS)-0833, 2021). A site's number counts its element's sites in the structure's order.", "The gradients are those of the magnetic state, whose order, uneven filling of the orbitals or slight distortion can give a site a gradient or an asymmetry that the structure's symmetry forbids. Where it makes a site's atoms differ, the largest is given. An NQR line leaves out the hyperfine field of that order, which would split it.", "The remaining notes are on the crystal's structure and ground state.", "Without a U, the gap in r²SCAN+rVV10 of a compound with moments on an open d shell can be several times too narrow.", "r²SCAN+rVV10 can choose the wrong magnetic order, or give one to a crystal that really has none."], "caution": "Some of these results are doubtful; see the notes after them.", "values": {"sites": {"K1": {"Vzz_1e21_V_per_m2": 0.68, "asymmetry": 0.91, "Vzz_axis": "at 65° to its shortest bond (to S)", "isotope": "39K", "quadrupole_coupling_size_MHz": 0.996, "highest_NQR_line_MHz": 0.563}, "K2": {"Vzz_1e21_V_per_m2": -1.58, "asymmetry": 0.61, "Vzz_axis": "at 23° to its shortest bond (to S)", "isotope": "39K", "quadrupole_coupling_size_MHz": 2.3, "highest_NQR_line_MHz": 1.22}, "K3": {"Vzz_1e21_V_per_m2": -2.08, "asymmetry": 0.49, "Vzz_axis": "towards a neighbouring S", "isotope": "39K", "quadrupole_coupling_size_MHz": 3.04, "highest_NQR_line_MHz": 1.58}, "Cr1": {"Vzz_1e21_V_per_m2": -1.68, "asymmetry": 0.85, "isotope": "53Cr", "quadrupole_coupling_size_MHz": 6.1, "highest_NQR_line_MHz": 3.4}, "Cr2": {"Vzz_1e21_V_per_m2": -1.94, "asymmetry": 0.41, "isotope": "53Cr", "quadrupole_coupling_size_MHz": 7.03, "highest_NQR_line_MHz": 3.61}, "P1": {"Vzz_1e21_V_per_m2": 3.5, "asymmetry": 0.86}, "P2": {"Vzz_1e21_V_per_m2": -0.75, "asymmetry": 0.47}, "P3": {"Vzz_1e21_V_per_m2": 2.98, "asymmetry": 0.96}, "S1": {"Vzz_1e21_V_per_m2": 13.1, "asymmetry": 0.16, "isotope": "33S", "quadrupole_coupling_size_MHz": 21.9, "highest_NQR_line_MHz": 11.0}, "S2": {"Vzz_1e21_V_per_m2": 16.8, "asymmetry": 0.59, "isotope": "33S", "quadrupole_coupling_size_MHz": 28.3, "highest_NQR_line_MHz": 14.9}, "S3": {"Vzz_1e21_V_per_m2": 16.7, "asymmetry": 0.65, "isotope": "33S", "quadrupole_coupling_size_MHz": 28.1, "highest_NQR_line_MHz": 15.0}, "S4": {"Vzz_1e21_V_per_m2": 16.9, "asymmetry": 0.6, "isotope": "33S", "quadrupole_coupling_size_MHz": 28.4, "highest_NQR_line_MHz": 15.0}, "S5": {"Vzz_1e21_V_per_m2": 16.8, "asymmetry": 0.64, "isotope": "33S", "quadrupole_coupling_size_MHz": 28.2, "highest_NQR_line_MHz": 15.1}, "S6": {"Vzz_1e21_V_per_m2": 18.2, "asymmetry": 0.12, "isotope": "33S", "quadrupole_coupling_size_MHz": 30.5, "highest_NQR_line_MHz": 15.3}, "S7": {"Vzz_1e21_V_per_m2": 17.9, "asymmetry": 0.1, "isotope": "33S", "quadrupole_coupling_size_MHz": 30.0, "highest_NQR_line_MHz": 15.0}, "S8": {"Vzz_1e21_V_per_m2": 16.2, "asymmetry": 0.63, "isotope": "33S", "quadrupole_coupling_size_MHz": 27.3, "highest_NQR_line_MHz": 14.5}, "S9": {"Vzz_1e21_V_per_m2": 16.5, "asymmetry": 0.59, "isotope": "33S", "quadrupole_coupling_size_MHz": 27.7, "highest_NQR_line_MHz": 14.6}, "S10": {"Vzz_1e21_V_per_m2": 16.0, "asymmetry": 0.64, "isotope": "33S", "quadrupole_coupling_size_MHz": 26.9, "highest_NQR_line_MHz": 14.3}, "S11": {"Vzz_1e21_V_per_m2": 12.9, "asymmetry": 0.18, "isotope": "33S", "quadrupole_coupling_size_MHz": 21.7, "highest_NQR_line_MHz": 10.9}, "S12": {"Vzz_1e21_V_per_m2": 16.8, "asymmetry": 0.57, "isotope": "33S", "quadrupole_coupling_size_MHz": 28.2, "highest_NQR_line_MHz": 14.8}}}, "structure": {"cell": {"a": 9.711, "b": 11.987, "c": 19.288, "beta": 113.69}, "sites": [["K", "4e", 0.1938, 0.1324, 0.1998], ["K", "4e", 0.2786, 0.0723, 0.5455], ["K", "4e", 0.2996, 0.0742, 0.8813], ["Cr", "4e", 0.2394, 0.7249, 0.7911], ["Cr", "4e", 0.2261, 0.7169, 0.6028], ["P", "4e", 0.0268, 0.1801, 0.3522], ["P", "4e", 0.2471, 0.7444, 0.4491], ["P", "4e", 0.4867, 0.6216, 0.7468], ["S", "4e", 0.0621, 0.6553, 0.6667], ["S", "4e", 0.0571, 0.6262, 0.0719], ["S", "4e", 0.0845, 0.6117, 0.2527], ["S", "4e", 0.1156, 0.6492, 0.8669], ["S", "4e", 0.1202, 0.6299, 0.477], ["S", "4e", 0.2476, 0.1714, 0.3877], ["S", "4e", 0.2915, 0.1142, 0.7114], ["S", "4e", 0.3918, 0.6797, 0.4061], ["S", "4e", 0.3827, 0.553, 0.6405], ["S", "4e", 0.3741, 0.684, 0.0507], ["S", "4e", 0.3973, 0.7147, 0.2272], ["S", "4e", 0.3935, 0.5593, 0.8171]], "relaxed_in": "r²SCAN+rVV10", "starting_structure": "a measured one from the Crystallography Open Database"}, "ground_state": {"method": "r²SCAN+rVV10", "program": "dft", "energy_above_hull_meV_per_atom": 0, "magnetic_order": "antiferromagnetic"}, "notes_on_the_results": {"notes": ["Where the asymmetry is near 1, Vzz's sign and axis say little."]}, "run_times": {"this_property": ["r²SCAN+rVV10 single point with electric field gradients (80 atoms, 24 k-points, spin-polarised): 8.9 min on 16 vCPUs (AMD EPYC)."]}}